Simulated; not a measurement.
{"formula": "Au6In2Si", "space_group": "R-3m", "property": "plasma frequency and Fermi velocity", "method": {"name": "r²SCAN", "program": "The DFT code and BoltzTraP2 26.3.1", "known_error": "In our tests on 28 metals, its plasma frequencies missed the measured ones by 13% in the median and were mostly too high, most of all in the magnets Fe and FeSn, at 1.7 and 2.6 times the measured."}, "notes": ["BoltzTraP2 interpolated the bands from 1024 irreducible k-points. The sums over the Fermi surface are at 300 K, without spin–orbit coupling. The plasma frequency is Drude's, unscreened. All electrons are taken to have one mean free path λ, which isn't calculated. Correlations that make electrons heavier are left out."], "values": {"plasma_frequency_eV": 5.6, "rms_fermi_velocity_1e5_m_per_s": 8.64, "resistivity_times_mean_free_path_1e-16_ohm_m2": 14.5, "lowest_plasma_frequency_eV": 5.4, "highest_plasma_frequency_eV": 5.7, "resistivity_times_mean_free_path_along_best_axis_1e-16_ohm_m2": 14.2, "resistivity_times_mean_free_path_along_worst_axis_1e-16_ohm_m2": 14.6}, "structure": {"cell": {"a": 6.888, "c": 12.751}, "sites": [["Au", "18h", 0.141, 0.859, 0.5915], ["In", "6c", 0, 0, 0.2234], ["Si", "3a", 0, 0, 0]], "relaxed_in": "r²SCAN", "starting_structure": "a calculated one from the Alexandria database"}, "ground_state": {"method": "r²SCAN", "program": "dft", "energy_above_hull_meV_per_atom": 50, "magnetic_order": "none"}, "notes_on_the_results": {"notes": ["The plasma frequency is 5.70 eV in the ab plane and 5.40 along c, with a root mean square of 5.60. On their own k-mesh, these sums have 0.31 states per eV and atom at the Fermi level.", "The resistivity times λ is 14.6 × 10⁻¹⁶ Ω m² in the ab plane and 14.2 along c, with a harmonic mean of 14.5."]}, "run_times": {"this_property": ["r²SCAN single point with band energies (9 atoms, 7×7×7 k-mesh, bands at 58 k-points): 16 s on 4 vCPUs (AMD EPYC).", "r²SCAN single point with band energies, 6 runs (9 atoms, 7×7×7 k-mesh): from 11 s (bands at 146 k-points) to 27 s (bands at 1,024 k-points) on 16 vCPUs (AMD EPYC), summing to 2.0 min.", "BoltzTraP2, band interpolation and Boltzmann transport, 4 runs (9 atoms, 5 bands): from 9 s (58 irreducible k-points) to 15 s (1,024 irreducible k-points) on 4 vCPUs (AMD EPYC), summing to 42 s.", "Together these used 36 vCPU-minutes."]}}